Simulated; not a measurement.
{"formula": "Nb2CuZn", "space_group": "P4/mmm", "property": "orbital make-up of the electronic states", "method": {"name": "r²SCAN, with Löwdin's projections of the states", "program": "our DFT code", "known_error": "In our tests on 61 crystals, our DFT code and VASP agreed within 0.05 eV on a centre and 1 point on a share nine times in ten, but another choice of orbitals often changes a share by 10 to 60% of itself, and typically moves a centre by 0.1 eV, or by 0.3 for an early metal's d and 0.7 for a metal's p."}, "notes": ["Our DFT code projects the states on free atoms' orbitals, made orthogonal by Löwdin's method, and our own script averages over energy, so counts and shares are approximate.", "A shell's centre is the mean energy of the middle 80% of its filled states, over all its element's atoms, and its marks are the means around their 10% and 90% points. Its count includes its share of the bonds, so a formally empty shell has one too.", "In our tests against measurement (in arXiv:1505.05245 and arXiv:2007.11150), r²SCAN put the d states of Zn and Cd 1.6 to 3.2 eV too high.", "Energies are from the Fermi level, and states are counted down to −12 eV, or −17 for Nb 4d and Zn 3d. A shell may have gaps between its marks, so its centre is a mean and needn't be a level. Weight in a distant band can pull a mark far out, and the centre too.", "Densities of states are of both spins, and are converged to about 5%, except beside narrow peaks and in dips. Those at the Fermi level are averaged over about 0.1 eV, so beside a steep edge they take in its tail.", "The rest of the states lies in shells that aren't named, such as most elements' outer s, or in no orbital, as between the atoms. Most metals' empty p shells aren't projected on, so their neighbours' counts and shares take in part of that weight."], "structure": {"cell": {"a": 2.803, "c": 7.802}, "sites": [["Nb", "2g", 0, 0, 0.245], ["Cu", "1c", 0.5, 0.5, 0], ["Zn", "1d", 0.5, 0.5, 0.5]], "relaxed_in": "r²SCAN", "starting_structure": "a calculated one from the Alexandria database"}, "values": {"filled_shells": {"Nb 4d": {"electrons_per_atom": 4.6, "centre_eV": -2.03, "lower_mark_eV": -4.8, "upper_mark_eV": -0.4}, "Cu 3d": {"electrons_per_atom": 9.6, "centre_eV": -3.38, "lower_mark_eV": -4.1, "upper_mark_eV": -2.1}, "Zn 3d": {"electrons_per_atom": 9.9, "centre_eV": -7.24, "lower_mark_eV": -7.5, "upper_mark_eV": -6.8}}, "states_at_the_fermi_level_per_eV_per_atom": 0.59, "mean_states_per_eV_per_atom_in_ranges_from_the_fermi_level": {"−1.5 to 0 eV": 0.88, "−0.3 to 0 eV": 0.75, "0 to 0.3 eV": 0.62, "0 to 1.5 eV": 0.46}, "shares_at_the_fermi_level_percent": {"Nb 4d": 77, "Cu 3d": 7, "Zn 3d": 1, "the rest": 16}, "states_at_the_fermi_level_per_eV_per_atom_of_its_element": {"Nb 4d": 0.9, "Cu 3d": 0.16, "Zn 3d": 0.018}}, "ground_state": {"method": "r²SCAN", "program": "our DFT code", "energy_above_hull_meV_per_atom": 84, "magnetic_order": "none"}, "notes_on_the_results": {"notes": ["Within 1.5 eV of the Fermi level the density of states, per eV and atom and averaged over about 0.1 eV, is highest (1.12) at −1.10 eV. It stays above half of that from −2.43 to +0.42 eV, which reaches beyond those 1.5 eV. Within 1.5 eV of the Fermi level it is lowest (0.34) at +1.10 eV."]}, "run_times": {"this_property": ["Our DFT code, r²SCAN single point with density of states (4 atoms, 845 k-points, 4,761-point k-mesh for the density of states): 20 s on 4 vCPUs (AMD EPYC)."]}}